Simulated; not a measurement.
{"formula": "CuAlO(AsO4)", "space_group": "P2_1/c", "property": "electronic permittivity and Born charges", "method": {"name": "HSE06 perturbation theory, with the ions held, on the structure from r²SCAN, in its magnetic order", "program": "dft", "known_error": "In our tests of HSE06 on 15 magnetic insulators, beside four in which it gave no value or didn't finish, the electronic permittivity was typically 6% from the measured one, and no crystal's mean error was much over 10%, except in two compounds of Eu, whose values were 20 and 51% too high."}, "notes": ["The indices and the reflectance, at normal incidence, hold well below the gap and above the vibrations, and the polarisability is by Clausius and Mossotti's relation. A single permittivity is a mean over directions, and the single index and the reflectance follow from the mean electronic permittivity. The principal indices are listed lowest first, and the birefringence is their spread.", "Tensors have x along a and y in the plane of a and b, and a Born tensor is that of the atom at its site's listed position, with a row for each direction of the field. An element's sites are numbered in the structure's order.", "The structure's stability wasn't tested in HSE06.", "The remaining notes are on the crystal's structure and ground state.", "r²SCAN can choose the wrong magnetic order, or give one to a crystal that really has none."], "caution": "The crystal's structure or ground state is in some doubt; see the notes after the results.", "structure": {"cell": {"a": 7.331, "b": 10.206, "c": 5.642, "beta": 100.26}, "sites": [["Cu", "4e", 0.0395, 0.1403, 0.0898], ["Al", "4e", 0.3535, 0.178, 0.5632], ["As", "4e", 0.2267, 0.6099, 0.9222], ["O", "4e", 0.0678, 0.6941, 0.0416], ["O", "4e", 0.1279, 0.5406, 0.6533], ["O", "4e", 0.2632, 0.2224, 0.2661], ["O", "4e", 0.3045, 0.0125, 0.6131], ["O", "4e", 0.405, 0.7032, 0.8757]], "relaxed_in": "r²SCAN", "starting_structure": "a measured one from the Crystallography Open Database"}, "values": {"electronic_permittivity": 2.88, "refractive_index": 1.7, "principal_refractive_indices": [1.641, 1.719, 1.732], "birefringence": 0.091, "reflectance_below_the_gap": 0.067, "electronic_polarisability_Å3_per_formula_unit": 9.56, "electronic_permittivity_tensor": [[2.84, 0, 0.13], [0, 3.0, 0], [0.13, 0, 2.81]], "born_charges_e": [{"site": "Cu", "mean": 2.02, "tensor": [[1.69, -0.13, 0.33], [-0.11, 2.41, 0.01], [0.31, 0.14, 1.96]]}, {"site": "Al", "mean": 2.88, "tensor": [[3.34, 0.02, 0.16], [-0.26, 2.78, 0.07], [0.14, 0.35, 2.52]]}, {"site": "As", "mean": 3.57, "tensor": [[3.63, 0.14, 0.16], [-0.4, 3.64, 0.34], [0.22, 0.4, 3.46]]}, {"site": "O1", "mean": -1.63, "tensor": [[-1.61, 0.48, 0.27], [0.62, -1.83, -0.19], [0.35, -0.14, -1.46]]}, {"site": "O2", "mean": -1.65, "tensor": [[-1.08, -0.18, -0.52], [-0.13, -1.82, -0.34], [-0.57, -0.31, -2.05]]}, {"site": "O3", "mean": -1.83, "tensor": [[-1.91, -0.34, -0.18], [-0.35, -1.56, 0.32], [-0.03, 0.24, -2.02]]}, {"site": "O4", "mean": -1.66, "tensor": [[-1.32, -0.34, -0.13], [-0.37, -2.36, -0.29], [-0.17, -0.44, -1.28]]}, {"site": "O5", "mean": -1.71, "tensor": [[-2.73, -0.32, -0.09], [-0.36, -1.27, 0.04], [-0.25, 0.03, -1.12]]}]}, "measured": ["Measured: refractive index 1.672 (at 589 nm, least principal value).", "Measured: refractive index 1.718 (at 589 nm, middle principal value).", "Measured: refractive index 1.722 (at 589 nm, greatest principal value)."], "ground_state": {"method": "r²SCAN", "program": "dft", "energy_above_hull_meV_per_atom": 0, "magnetic_order": "antiferromagnetic"}, "notes_on_the_results": {"notes": ["The remaining notes are on the crystal's structure and ground state.", "Without a U, the gap in r²SCAN of a compound with moments on an open d shell can be several times too narrow."]}, "run_times": {"this_property": ["HSE06 single point (32 atoms, 12 k-points, spin-polarised): 1.9 min on 16 vCPUs (AMD EPYC).", "HSE06 DFPT permittivity and Born charges with their ground state (32 atoms, 12 k-points, further k-points of its own for the field's response, spin-polarised): 7.6 min on 32 vCPUs (AMD EPYC).", "Together these used 4.6 vCPU-hours."]}}